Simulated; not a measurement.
{"subject": "GaAs with Te on 1.56% of the As sites (3.4×10²⁰ cm⁻³)", "series": ["Dopants on 1.56% of the As sites of GaAs (3.4×10²⁰ cm⁻³)", "Te on As in GaAs"], "host": {"name": "GaAs", "space_group": "F-43m", "conventional_vectors_ang": {"a": [5.668, 0.0, 0.0], "b": [0.0, 5.668, 0.0], "c": [0.0, 0.0, 5.668]}, "about": "Its lattice was relaxed beforehand in our DFT code, with r²SCAN.", "conduction_edge_at": "Γ", "valence_edge_at": "Γ"}, "cell": {"about": "One neutral dopant in a periodic cell with the undoped lattice, so the dopants form an ordered array, all of them substitutional, with no pairs, clusters or compensating defects. It doesn't show whether so much can be dissolved, or how much of it would be active in a real sample. In particular, one neutral dopant can't form a negative DX centre by taking another's electron.", "formula": "Ga64As63Te", "nearest_dopants_apart_ang": 16.0, "vectors_ang": [[0.0, 11.336, 11.336], [11.336, 0.0, 11.336], [11.336, 11.336, 0.0]]}, "structure": {"method": "r²SCAN in VASP 6.6.1 (our patched build), on a k-mesh of 3×3×3, through Γ, with our own optimiser. PBEsol first relaxed 6 starts with no symmetry in a cell of 64 atoms: the dopant on its site, with its neighbours moved out or in, with a bond broken in either of two ways, and shaken. r²SCAN then relaxed the lowest few there, each with the symmetry that it nearly had, and the best once more with no symmetry and a bond stretched. The lowest, and up to three others that might be lower at this concentration, were then relaxed in this cell. A form with less symmetry is taken only if it's lower by about 0.03 eV. In r²SCAN, a dopant whose valence differs from the replaced atom's began with a moment, and unless one is given lost it, or was lower without it. A hybrid's own relaxation, which wasn't run, might trap a carrier that this leaves free.", "site": "As site, beside 4 Ga", "point_group": "-43m", "keeps_the_site's_symmetry": true, "dopant's_move_ang": 0.0, "bonds_ang": ["Ga 2.679", "Ga 2.679", "Ga 2.679", "Ga 2.679"], "the_replaced_atom's_bonds_ang": ["Ga 2.454", "Ga 2.454", "Ga 2.454", "Ga 2.454"], "atoms_near_the_dopant_ang": ["Te 0.000 0.000 0.000", "Ga 1.547 1.547 -1.547", "Ga -1.547 -1.547 -1.547", "Ga 1.547 -1.547 1.547", "Ga -1.547 1.547 1.547", "As 2.863 2.863 0.015", "As -2.863 -2.863 0.015", "As 2.863 0.015 2.863", "As -0.015 -2.863 2.863", "As -2.863 0.015 -2.863", "As -0.015 2.863 -2.863", "As 0.015 2.863 2.863", "As -2.863 -0.015 2.863", "As -2.863 2.863 -0.015", "As 0.015 -2.863 -2.863", "As 2.863 -0.015 -2.863", "As 2.863 -2.863 -0.015"]}, "lattice_strain": {"no_result": "It's left out, as this cell's k-mesh is too coarse. "}, "bands": {"method": "Each method is a self-consistent run in VASP 6.6.1 (our patched build) on the structure above, with a Gaussian smearing of 0.08 eV and no spin–orbit coupling. Our own script unfolds its orbitals by projecting them on the host's Bloch states. A doped cell's band edge is where most of the weight of the host's edge state has gone, so the dopant's own states may lie in the gap beyond it. Where the dopant splits degenerate states, an edge or valley is the mean of those that fold onto one k-point of the cell. Changes are from the same cell with no dopant, and an edge's own shift is against the mean potential at the cores of the host's atoms beyond the dopant's neighbours. A share on an atom is that of the weight within all the atoms' spheres. Carriers count as free where over half of their orbital (or 35%, if that gives a whole number of them) lies on the host's few states nearest the edge, or nearly all on its nearest dozen, and the edge itself holds some. Two filled orbitals that share one such state evenly count as one. The plane waves reach 430 eV, with the PAW files As_GW, Ga_d_GW and Te_GW. The undoped host's Fermi surface for that many carriers comes from fine k-meshes of its primitive cell, in the same method, at 0 K, and gives the rigid bands' values. The unfolded band's shift and slope at 4 pairs of k-points then give the values with the dopant, and those with the same carriers in a uniform background in its place. Those points lie away from the array's Bragg planes, on HSE06's surface for the nearest of 0.5, 1, 2 or 3 carriers in the cell. An ordered array also slows an orbital just by mixing in the host's states that it folds nearby, as a random alloy wouldn't. So the slope is divided by that which the same mixture of up to 14 of the nearest would have in the rigid bands. The Fermi level and the edges keep the array's repulsion between those states, except among nearly level ones, whose mean is taken. The optical mass is ne²/ε₀ωp², with ωp unscreened, so a measured plasma edge lies lower by about √ε∞. It has no enhancement by phonons. None of these functionals has the carriers' dynamical screening, which narrows a real doped crystal's gap, and only the hybrid has part of their exchange. The absorption edge is the lowest vertical transition that the carriers don't block, whether or not it's allowed, with no excitons or band tails. The band that holds no carriers is taken to shift as its edge does. The array folds host states near the conduction edge onto each other, and the dopant's self-consistent potential mixes them. The scattering potential is the root-mean-square matrix element between those that first become nearly level, about 0.43 eV from the edge and 0.96 Å⁻¹ apart, times the cell's volume. Where a second band is nearly level at the same wavevector, the mean includes the element with it too, which may be zero by symmetry. In the Born approximation the rate of scattering between them goes as its square. It isn't a mobility, and says nothing of scattering between other states. It's left out where the dopant mixes them strongly with further levels.", "known_error": "The masses missed our check against measured plasma energies: for 10 pairs of host and dopant, HSE06's median error was 32%, and the meta-GGAs' 19 to 34%. In HSE06, Mo in In₂O₃ got no mass, and counts as a miss. P in Ge was within 1%, Sn in In₂O₃ about 10% too light, C in GaAs 45% too heavy, and Nb in SrTiO₃ 65% too light. Two labs' masses for Al in ZnO themselves differ by a factor of 1.8. The rise of the absorption edge, or of the Fermi level over the valence edge, missed our check: for 10 donors in oxides and GaN, HSE06's was always above the measured one, by a median of 0.24 eV, or 82%, and the meta-GGAs' by 0.23 to 0.29 eV. It had the right order in 39 of the 41 pairs of one lab's samples that differ by over 0.05 eV. The gap's narrowing by carriers missed our check: for Si in β-Ga₂O₃ and Zn in GaAs, HSE06 gave only about 12% of that inferred from measurements, and the meta-GGAs about 5%. In our tests on F in ZnO and Al in Si, a cutoff of 620 eV with finer grids moved the meta-GGAs' change of gap, Fermi level and mass by at most 1%. For Al in 54 atoms of Si, a finer k-mesh moved HSE06's by 3%, 1% and under 1%. The array's shape matters. For 147 dopants in two shapes of cell, scaled to one concentration, r²SCAN's change of gap differed by a median of 0.012 eV (28% of it), and for one in ten by over 0.04 eV, or more than its own size. Between two shapes of cell, for 120 donors and acceptors in r²SCAN, the dopant's effect on the Fermi level differed by a median of 0.006 eV (2% of its depth), and for one in ten by over 0.04 eV (9%). Its effect on the mass differed by under 4% of the mass for nine in ten. ", "r²SCAN, a meta-GGA": {"k_mesh": "3×3×3, through Γ", "spin": "It was run without spin.", "outcome": "Each dopant gives 1 free electron to the host's conduction band, or 3.4×10²⁰ cm⁻³.", "gap_change_eV": 0.013, "conduction_edge": {"shift_eV": -0.014, "weight_kept_percent": 99, "on_the_dopant_percent": 0.4}, "valence_edge": {"shift_eV": -0.027, "weight_kept_percent": 99, "on_the_dopant_percent": 1.2}, "next_valleys": [{"band": "conduction", "at": "L", "from_the_edge_when_undoped_eV": 0.41, "change_eV": -0.012}], "free_electrons": {"with_the_dopant": {"fermi_level_above_the_conduction_edge_eV": 0.611, "fermi_level_above_the_valence_edge_eV": 1.55, "absorption_edge's_rise_eV": 0.652, "optical_mass_in_electron_masses": 0.176, "unscreened_plasma_energy_eV": 1.64}, "undoped_in_a_uniform_background": {"gap_change_eV": -0.002, "fermi_level_above_the_conduction_edge_eV": 0.623, "absorption_edge's_rise_eV": 0.647, "optical_mass_in_electron_masses": 0.175, "unscreened_plasma_energy_eV": 1.65}, "undoped_with_rigid_bands": {"fermi_level_above_the_conduction_edge_eV": 0.624, "absorption_edge's_rise_eV": 0.651, "optical_mass_in_electron_masses": 0.175, "unscreened_plasma_energy_eV": 1.64, "states_at_the_fermi_level_per_eV_cm3": 2.4e+21}, "rigid_bands'_change_with_spin_orbit_coupling": {"fermi_level's_depth_eV": -0.001, "optical_mass_percent": 1}}, "band_at_the_fermi_surface": {"slope_over_the_undoped_band's": 1.0, "at_each_pair_of_k_points": [1.0, 1.0, 1.0, 1.0], "with_only_the_seven_nearest_put_down_to_the_array": 1.0, "with_the_array's_own_slowing": 0.99, "weight_kept_percent": 99, "on_the_dopant_percent": 1.0, "mostly_in_its_shell": "s", "on_the_replaced_atom_when_undoped_percent": 0.6}, "scattering_potential_for_electrons_eV_ang3": 31.0}, "TASK, a meta-GGA made for band gaps": {"k_mesh": "3×3×3, through Γ", "spin": "It was run without spin.", "outcome": "Each dopant gives 1 free electron to the host's conduction band, or 3.4×10²⁰ cm⁻³.", "gap_change_eV": 0.009, "conduction_edge": {"shift_eV": -0.016, "weight_kept_percent": 99, "on_the_dopant_percent": 0.4}, "valence_edge": {"shift_eV": -0.025, "weight_kept_percent": 99, "on_the_dopant_percent": 1.1}, "next_valleys": [{"band": "conduction", "at": "L", "from_the_edge_when_undoped_eV": 0.338, "change_eV": -0.013}], "free_electrons": {"with_the_dopant": {"fermi_level_above_the_conduction_edge_eV": 0.526, "fermi_level_above_the_valence_edge_eV": 2.078, "absorption_edge's_rise_eV": 0.567, "optical_mass_in_electron_masses": 0.188, "unscreened_plasma_energy_eV": 1.59}, "undoped_in_a_uniform_background": {"gap_change_eV": -0.006, "fermi_level_above_the_conduction_edge_eV": 0.538, "absorption_edge's_rise_eV": 0.563, "optical_mass_in_electron_masses": 0.187, "unscreened_plasma_energy_eV": 1.59}, "undoped_with_rigid_bands": {"fermi_level_above_the_conduction_edge_eV": 0.539, "absorption_edge's_rise_eV": 0.571, "optical_mass_in_electron_masses": 0.188, "unscreened_plasma_energy_eV": 1.59, "states_at_the_fermi_level_per_eV_cm3": 2.5e+21}}, "band_at_the_fermi_surface": {"slope_over_the_undoped_band's": 1.0, "at_each_pair_of_k_points": [1.0, 1.0, 1.0, 1.0], "with_only_the_seven_nearest_put_down_to_the_array": 1.0, "with_the_array's_own_slowing": 1.0, "weight_kept_percent": 99, "on_the_dopant_percent": 1.0, "mostly_in_its_shell": "s", "on_the_replaced_atom_when_undoped_percent": 0.6}, "scattering_potential_for_electrons_eV_ang3": 32.0}, "LAK, a meta-GGA made for gaps and bonding": {"k_mesh": "3×3×3, through Γ", "spin": "It was run without spin.", "outcome": "Each dopant gives 1 free electron to the host's conduction band, or 3.4×10²⁰ cm⁻³.", "gap_change_eV": 0.007, "conduction_edge": {"shift_eV": -0.018, "weight_kept_percent": 99, "on_the_dopant_percent": 0.4}, "valence_edge": {"shift_eV": -0.026, "weight_kept_percent": 99, "on_the_dopant_percent": 1.2}, "next_valleys": [{"band": "conduction", "at": "L", "from_the_edge_when_undoped_eV": 0.271, "change_eV": -0.011}], "free_electrons": {"with_the_dopant": {"fermi_level_above_the_conduction_edge_eV": 0.468, "fermi_level_above_the_valence_edge_eV": 1.891, "absorption_edge's_rise_eV": 0.499, "optical_mass_in_electron_masses": 0.19, "unscreened_plasma_energy_eV": 1.58}, "undoped_in_a_uniform_background": {"gap_change_eV": -0.004, "fermi_level_above_the_conduction_edge_eV": 0.479, "absorption_edge's_rise_eV": 0.499, "optical_mass_in_electron_masses": 0.189, "unscreened_plasma_energy_eV": 1.58}, "undoped_with_rigid_bands": {"fermi_level_above_the_conduction_edge_eV": 0.479, "absorption_edge's_rise_eV": 0.503, "optical_mass_in_electron_masses": 0.189, "unscreened_plasma_energy_eV": 1.58, "states_at_the_fermi_level_per_eV_cm3": 2.5e+21}}, "band_at_the_fermi_surface": {"slope_over_the_undoped_band's": 1.0, "at_each_pair_of_k_points": [1.0, 1.0, 1.0, 1.0], "with_only_the_seven_nearest_put_down_to_the_array": 1.0, "with_the_array's_own_slowing": 0.99, "weight_kept_percent": 99, "on_the_dopant_percent": 1.3, "mostly_in_its_shell": "s", "on_the_replaced_atom_when_undoped_percent": 0.6}, "scattering_potential_for_electrons_eV_ang3": 32.0}, "no_result": {"HSE06": "It wasn't run in this cell."}, "agreement": "The methods agree on the number of free carriers. At the undoped lattice the gap widens in r²SCAN, and changes by no more than 0.01 eV in TASK and LAK. Against the rigid bands', the optical mass changes by no more than 8% in r²SCAN, TASK and LAK."}, "run_times": ["PBEsol relaxation of a doped cell in VASP, 6 runs (64 atoms): 177 to 380 s each on 8 vCPUs (AMD EPYC, Intel Xeon).", "r²SCAN relaxation of a doped cell in VASP, 4 runs (64 to 128 atoms): 1,786 to 5,353 s each on 32 vCPUs (AMD EPYC).", "r²SCAN bands of the doped cell in VASP (128 atoms): 4,459 s on 32 vCPUs (AMD EPYC).", "r²SCAN bands of the undoped cell in VASP (128 atoms): 3,334 s on 32 vCPUs (Intel Xeon).", "r²SCAN bands of the undoped cell with carriers in a uniform background in VASP (128 atoms): 3,228 s on 32 vCPUs (AMD EPYC).", "TASK bands of the doped cell in VASP (128 atoms): 4,650 s on 32 vCPUs (AMD EPYC).", "TASK bands of the undoped cell in VASP (128 atoms): 2,604 s on 32 vCPUs (AMD EPYC).", "TASK bands of the undoped cell with carriers in a uniform background in VASP (128 atoms): 4,359 s on 32 vCPUs (AMD EPYC).", "LAK bands of the doped cell in VASP (128 atoms): 3,193 s on 32 vCPUs (AMD EPYC).", "LAK bands of the undoped cell in VASP (128 atoms): 3,151 s on 32 vCPUs (AMD EPYC).", "LAK bands of the undoped cell with carriers in a uniform background in VASP (128 atoms): 3,075 s on 32 vCPUs (AMD EPYC).", "r²SCAN stress of the doped cell in VASP (128 atoms): 3,514 s on 32 vCPUs (Intel Xeon).", "r²SCAN stress of the undoped cell in VASP (128 atoms): 3,345 s on 32 vCPUs (AMD EPYC)."]}